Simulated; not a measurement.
{"formula": "Hf2ZrS6", "space_group": "C2/m", "property": "lattice thermal conductivity", "of": {"temperature_K": 300}, "method": {"name": "the phonons' Boltzmann equation with three-phonon, four-phonon and isotope scattering, and wave-like tunnelling between branches, on forces from r²SCAN+rVV10", "program": "The DFT code, phono3py 4.13 and FourPhonon 1.3, with our own scripts for the force constants", "known_error": "In our test of r²SCAN+rVV10 near 300 K on 14 crystals of layers or chains, and none of molecules, it was typically a factor of 1.4 from the measured value, and mostly too high."}, "notes": ["Hf and Zr are ordered here on sites with like surroundings, over which a real sample may mix them at random. The conductivity is the ordered model's. Scattering by disorder is left out, so the disordered alloy's may be several times lower, above all where it mixes unlike masses.", "The conductivity is a mean over directions, for the perfect lattice as it is at 0 K, whether or not that survives to this temperature.", "The force constants were fitted to the forces in 158 randomly displaced supercells, with Born charges found by perturbation theory with r²SCAN.", "Across weak bonds the value is the least sure: in three layered crystals, other random supercells moved it by 11 to 24%, and the ratio of the best direction to the worst by up to 37%.", "The strongest bonds set the cubic forces' share, which says little of a loosely held atom.", "The carriers' medians are weighted by the heat that each mode carries, and that of the free path needn't be the product of the other two. These medians follow whichever modes still carry the heat, so more scattering can raise them.", "The carriers' speed along a direction is only its part that way, and the figures that name no direction are of the mean.", "Branches are counted from the lowest at each wavevector.", "The phonons' mesh has 918 wavevectors, and a listed mode's share of the heat is that of all its equivalent wavevectors together. The modes nearest Γ also stand for the longer waves that the mesh misses, so their shares, and those of the lowest frequencies, depend on the mesh.", "Tunnelling between branches is in the conductivity, and is left out of the shares of the heat and of the medians.", "Wavevectors q are in the reciprocal axes of the conventional cell.", "The values leave out spin–orbit coupling.", "The remaining notes are on the crystal's structure and ground state.", "The gap in r²SCAN+rVV10 is typically 20 to 30% too narrow, by our tests."], "values": {"conductivity_W_per_m_K": 9.0, "conductivity_by_axis_W_per_m_K": {"a": 6.5, "b": 12, "c": 5.4}, "principal_conductivities_W_per_m_K": [1.6, 12, 13], "isotopically_pure_conductivity_W_per_m_K": 9.0, "conductivity_in_100_nm_grains_W_per_m_K": 4.2, "conductivity_by_axis_within_one_100_nm_grain_W_per_m_K": {"a": 2.7, "b": 6.7, "c": 2.3}, "frequency_below_which_heat_is_carried_in_100_nm_grains_cm-1": {"50%": 61, "90%": 142}, "percent_of_heat_by_the_lowest_three_branches_in_100_nm_grains": 45, "lattice_thermal_diffusivity_mm2_per_s": 5.5, "isochoric_heat_capacity_MJ_per_m3_K": 1.62, "heat_carriers": {"median_free_path_nm": 120, "median_speed_km_per_s": 3.1, "median_lifetime_ps": 44, "percent_of_heat_capacity_that_carries_half_the_heat": 0.6}, "heat_carriers_along_the_best_direction": {"median_speed_km_per_s": 3.1, "median_lifetime_ps": 58, "percent_of_heat_capacity_that_carries_half_the_heat": 0.17}, "heat_carriers_along_the_worst_direction": {"median_speed_km_per_s": 1.6, "median_lifetime_ps": 51, "percent_of_heat_capacity_that_carries_half_the_heat": 0.22}, "frequency_below_which_heat_is_carried_cm-1": {"50%": 33, "90%": 117}, "percent_of_heat_by_frequency_cm-1": {"0 to 20": 19, "20 to 40": 41, "40 to 60": 11, "60 to 80": 7, "80 to 100": 6, "100 to 120": 6, "120 to 140": 4, "140 to 160": 1, "over 160": 4}, "percent_of_heat_by_branch": {"1": 18, "2": 27, "3": 24, "4": 5, "5": 5, "6": 10, "7 to 27": 11}, "modes_that_carry_the_most_heat": [{"branch": 3, "at": "q = (0, 0, 1/9)", "equivalent_wavevectors": 2, "frequency_cm-1": 21, "speed_km_per_s": 5.1, "lifetime_ps": 280, "percent_of_heat": 5.8}, {"branch": 2, "at": "q = (1/3, 0, −1/9)", "equivalent_wavevectors": 2, "frequency_cm-1": 12, "speed_km_per_s": 3.9, "lifetime_ps": 290, "percent_of_heat": 4.5}, {"branch": 3, "at": "q = (1/3, 1/17, −1/9)", "equivalent_wavevectors": 4, "frequency_cm-1": 32, "speed_km_per_s": 4.9, "lifetime_ps": 72, "percent_of_heat": 2.9}, {"branch": 2, "at": "q = (0, 0, 1/9)", "equivalent_wavevectors": 2, "frequency_cm-1": 13, "speed_km_per_s": 3.1, "lifetime_ps": 350, "percent_of_heat": 2.7}, {"branch": 3, "at": "q = (1/3, 0, 0)", "equivalent_wavevectors": 2, "frequency_cm-1": 31, "speed_km_per_s": 5.1, "lifetime_ps": 89, "percent_of_heat": 2.6}, {"branch": 3, "at": "q = (0, 1/17, 0)", "equivalent_wavevectors": 2, "frequency_cm-1": 29, "speed_km_per_s": 5.3, "lifetime_ps": 110, "percent_of_heat": 2.4}, {"branch": 3, "at": "q = (0, 1/17, 1/9)", "equivalent_wavevectors": 4, "frequency_cm-1": 35, "speed_km_per_s": 5.1, "lifetime_ps": 54, "percent_of_heat": 2.0}, {"branch": 2, "at": "q = (0, 1/17, 1/9)", "equivalent_wavevectors": 4, "frequency_cm-1": 23, "speed_km_per_s": 3.1, "lifetime_ps": 140, "percent_of_heat": 1.9}], "heat_capacity_weighted_anharmonic_linewidth_percent_of_frequency": 3.6, "cubic_forces_at_classical_thermal_displacements_percent_of_harmonic": 17, "four_phonon_percent_of_heat_carrying_phonons_scattering": 9, "tunnelling_percent_of_conductivity": 2}, "structure": {"cell": {"a": 15.978, "b": 3.648, "c": 7.338, "beta": 103.73}, "sites": [["Hf", "4i", 0.3328, 0, 0.6663], ["Zr", "2a", 0, 0, 0], ["S", "4i", 0.1654, 0, 0.0913], ["S", "4i", 0.1691, 0, 0.5766], ["S", "4i", 0.4965, 0, 0.7533]], "relaxed_in": "r²SCAN+rVV10", "starting_structure": "a calculated one from the Alexandria database"}, "ground_state": {"method": "r²SCAN+rVV10", "program": "dft", "energy_above_hull_meV_per_atom": 8, "magnetic_order": "none"}, "notes_on_the_results": {"notes": ["The direction of the lowest principal value lies 35° from c.", "The conductivity would be 11% higher without four-phonon scattering, and 3% lower in the relaxation-time approximation.", "Our own correction for the longest sound waves, which phono3py's mesh samples poorly, gives 14% of the conductivity.", "The grains' walls are taken to scatter every phonon. The conductivity in grains includes 0.16 W/(m K) of tunnelling, which was calculated again with the walls' scattering added to the modes' widths. The values by axis within one grain include tunnelling.", "By the fitted force constants, the lowest optical mode at Γ is 55 cm⁻¹, with 83% of its kinetic energy on Hf and 17% on S; and the lowest mode of the waves that double the cell, at q = (1, 0, 1/2), is 16 cm⁻¹, moving the atoms mostly along b, with 58% of its kinetic energy on Hf, 28% on S and 14% on Zr. Under 40 cm⁻¹ the fit can be off by tens of cm⁻¹, and can hide a weak instability. A mode can be low because its atoms are heavy, so these shares needn't show which atom is held most loosely.", "A separate calculation of its harmonic spectrum, by frozen waves, found no imaginary mode at its own wavevectors.", "The remaining notes are on the crystal's structure and ground state.", "Another structure of this formula, one from our own calculations in space group P-31m, lies 7 meV per atom below the crystal."]}, "run_times": {"this_property": ["Drawing of randomly displaced supercells: 2 s on 4 vCPUs (AMD EPYC).", "r²SCAN+rVV10 single point, 134 runs: from 5 s (36 atoms, 2×2×2 k-mesh) to 26 s (45 atoms, 18 k-points) on 16 vCPUs (AMD EPYC), summing to 28 min.", "r²SCAN+rVV10 single point, 28 runs (27 atoms): from 15 s (2×2×2 k-mesh) to 24 s (10 k-points) on 4 vCPUs (AMD EPYC), summing to 8.7 min.", "r²SCAN DFPT permittivity and Born charges with their ground state (9 atoms, 120 k-points, further k-points of its own for the field's response): 34 s on 16 vCPUs (AMD EPYC).", "phono3py and FourPhonon, phonon Boltzmann transport with three-phonon scattering and randomly sampled four-phonon processes, after a fit of force constants to given forces (9 atoms, 918 three-phonon q-points): 3.8 min on 16 vCPUs (AMD EPYC).", "Together these used 9.2 vCPU-hours."]}}